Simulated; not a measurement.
{"material": "amorphous Y₀.₉Ge₀.₁O₁.₅₅ on 4H-SiC", "family": "amorphous insulators on GaN and silicon carbide", "design": {"channel": "4H-SiC", "host": "Y", "guest": "Ge", "share": 0.1, "nitrogen": 0}, "what": "one periodic stack of amorphous Y₀.₉Ge₀.₁O₁.₅₅ and 4H-SiC(0001), with two interfaces", "formula": "Y34C120Ge4H24O71Si120", "method": "Quenched from the melt with the learned potential PET-MAD, and partly relaxed in r²SCAN with the channel's inner planes held. The barriers use this stack's line-up, HSE06 edges for the channel, and dielectric-dependent PBE0 edges for the vibrating glass. The channel is two mirrored halves, whose backs are capped with hydrogen and face each other across a gap.", "check_against_measurements": {"summary": "Barriers for holes were compared with 18 photoemission values from three groups, mostly of simple oxides on GaN. A change of insulator within one group's values was 0.63 eV off, against 1.03 eV for predicting no change, but among the metal oxides alone it was hardly better than predicting no change. Barriers for electrons failed the same check (1.6 eV off, no better than no change), and oxynitrides, the interface's own dipole and the other properties are unchecked.", "properties": {"barrier for holes": {"bar": "missed, with an error in a change of 0.63 eV, where 0.5 was allowed and predicting no change gives 1.03", "least_change_taken_as_resolved": "0.65 eV"}}, "failed": {"barrier for electrons": "an error in a change of 1.63 eV, against a bar of 0.50 and 1.60 for predicting no change"}}, "known_limit": "Against 12 measured cases on GaN and SiC, ten of this method's conduction edges were within about 0.8 eV, as often high as low. MgO's was about 3 eV too low, and that of an oxide of Al and Ti 1.5 eV too high. So a change in the barrier for electrons between insulators was no better than predicting none.", "caveats": ["By our own rule, a cell is partly crystallised if its cations' strongest Bragg peak is over half a perfect crystal's. Glassy ones have 0.15 to 0.4 of it, and some lie between.", "The hybrid's gaps of these glasses can miss those of real films by about 2 eV either way. Silica's is 9.9 eV against a measured 8.9 (Afanas'ev and Stesmans, 2000), and MgO's barriers on GaN are 2.3 eV for holes and 0.1 for electrons, against a measured 1.2 and 2.8 (Supardan and colleagues, 2019)."], "quench_ps": 14.1, "partly_crystallised": false, "strongest_bragg_peak_of_the_cations": 0.306, "barriers_ev": {"electrons": 0.527, "holes": 2.006}, "r2scan_gap_at_one_k_point_ev": 3.033, "largest_force_left_ev_angstrom": 0.068, "structure_from_learned_potential": {"lattice_angstrom": [[9.228, 5.328, 0.0], [-9.228, 5.328, 0.0], [0.0, 0.0, 44.919]], "sites_fractional": [["Si", 0.998, 0.5097, 0.6103], ["Si", 0.1692, 0.8372, 0.6085], ["Si", 0.9971, 0.9961, 0.6106], ["Si", 0.1636, 0.3389, 0.6117], ["Si", 0.3334, 0.6705, 0.6112], ["Si", 0.3316, 0.1701, 0.6117], ["Si", 0.5011, 0.5044, 0.6099], ["Si", 0.6681, 0.8395, 0.6084], ["Si", 0.5001, 0.0047, 0.6109], ["Si", 0.665, 0.3341, 0.6123], ["Si", 0.8269, 0.6669, 0.6064], ["Si", 0.8391, 0.175, 0.611], ["C", 0.1689, 0.6702, 0.596], ["C", 0.3348, 0.0062, 0.5962], ["C", 0.1644, 0.1693, 0.5977], ["C", 0.3334, 0.5032, 0.5975], ["C", 0.4988, 0.837, 0.5968], ["C", 0.4991, 0.3359, 0.5975], ["C", 0.6624, 0.6701, 0.5944], ["C", 0.8353, 0.0053, 0.5963], ["C", 0.6681, 0.1698, 0.5971], ["C", 0.8283, 0.4997, 0.5958], ["C", 0.9991, 0.8326, 0.5952], ["C", 0.0012, 0.3419, 0.5964], ["Si", 0.1672, 0.6669, 0.554], ["Si", 0.3339, 0.0016, 0.5542], ["Si", 0.1662, 0.1672, 0.5549], ["Si", 0.3331, 0.5004, 0.5545], ["Si", 0.4993, 0.8339, 0.5542], ["Si", 0.4998, 0.3335, 0.5546], ["Si", 0.6653, 0.6669, 0.553], ["Si", 0.834, 0.0014, 0.5541], ["Si", 0.667, 0.1674, 0.5547], ["Si", 0.8322, 0.4989, 0.5539], ["Si", 0.0002, 0.8335, 0.5535], ["Si", 0.0002, 0.3348, 0.5544], ["C", 0.1667, 0.5, 0.5401], ["C", 0.3333, 0.8333, 0.5401], ["C", 0.1667, 1.0, 0.5401], ["C", 0.3333, 0.3333, 0.5401], ["C", 0.5, 0.6667, 0.5401], ["C", 0.5, 0.1667, 0.5401], ["C", 0.6667, 0.5, 0.5401], ["C", 0.8333, 0.8333, 0.5401], ["C", 0.6667, 1.0, 0.5401], ["C", 0.8333, 0.3333, 0.5401], ["C", 0.0, 0.6667, 0.5401], ["C", 0.0, 0.1667, 0.5401], ["Si", 0.1667, 0.5, 0.498], ["Si", 0.3333, 0.8333, 0.498], ["Si", 0.1667, 1.0, 0.498], ["Si", 0.3333, 0.3333, 0.498], ["Si", 0.5, 0.6667, 0.498], ["Si", 0.5, 0.1667, 0.498], ["Si", 0.6667, 0.5, 0.498], ["Si", 0.8333, 0.8333, 0.498], ["Si", 0.6667, 1.0, 0.498], ["Si", 0.8333, 0.3333, 0.498], ["Si", 0.0, 0.6667, 0.498], ["Si", 0.0, 0.1667, 0.498], ["C", 0.1667, 0.6667, 0.4839], ["C", 0.3333, 0.0, 0.4839], ["C", 0.1667, 0.1667, 0.4839], ["C", 0.3333, 0.5, 0.4839], ["C", 0.5, 0.8333, 0.4839], ["C", 0.5, 0.3333, 0.4839], ["C", 0.6667, 0.6667, 0.4839], ["C", 0.8333, 0.0, 0.4839], ["C", 0.6667, 0.1667, 0.4839], ["C", 0.8333, 0.5, 0.4839], ["C", 0.0, 0.8333, 0.4839], ["C", 0.0, 0.3333, 0.4839], ["Si", 0.1667, 0.6667, 0.4419], ["Si", 0.3333, 0.0, 0.4419], ["Si", 0.1667, 0.1667, 0.4419], ["Si", 0.3333, 0.5, 0.4419], ["Si", 0.5, 0.8333, 0.4419], ["Si", 0.5, 0.3333, 0.4419], ["Si", 0.6667, 0.6667, 0.4419], ["Si", 0.8333, 0.0, 0.4419], ["Si", 0.6667, 0.1667, 0.4419], ["Si", 0.8333, 0.5, 0.4419], ["Si", 0.0, 0.8333, 0.4419], ["Si", 0.0, 0.3333, 0.4419], ["C", 1.0, 0.5, 0.428], ["C", 0.1667, 0.8333, 0.428], ["C", 0.0, 0.0, 0.428], ["C", 0.1667, 0.3333, 0.428], ["C", 0.3333, 0.6667, 0.428], ["C", 0.3333, 0.1667, 0.428], ["C", 0.5, 0.5, 0.428], ["C", 0.6667, 0.8333, 0.428], ["C", 0.5, 1.0, 0.428], ["C", 0.6667, 0.3333, 0.428], ["C", 0.8333, 0.6667, 0.428], ["C", 0.8333, 0.1667, 0.428], ["Si", 1.0, 0.5, 0.3859], ["Si", 0.1667, 0.8333, 0.3859], ["Si", 0.0, 0.0, 0.3859], ["Si", 0.1667, 0.3333, 0.3859], ["Si", 0.3333, 0.6667, 0.3859], ["Si", 0.3333, 0.1667, 0.3859], ["Si", 0.5, 0.5, 0.3859], ["Si", 0.6667, 0.8333, 0.3859], ["Si", 0.5, 1.0, 0.3859], ["Si", 0.6667, 0.3333, 0.3859], ["Si", 0.8333, 0.6667, 0.3859], ["Si", 0.8333, 0.1667, 0.3859], ["C", 0.1667, 0.6667, 0.3718], ["C", 0.3333, 0.0, 0.3718], ["C", 0.1667, 0.1667, 0.3718], ["C", 0.3333, 0.5, 0.3718], ["C", 0.5, 0.8333, 0.3718], ["C", 0.5, 0.3333, 0.3718], ["C", 0.6667, 0.6667, 0.3718], ["C", 0.8333, 0.0, 0.3718], ["C", 0.6667, 0.1667, 0.3718], ["C", 0.8333, 0.5, 0.3718], ["C", 0.0, 0.8333, 0.3718], ["C", 0.0, 0.3333, 0.3718], ["H", 0.1667, 0.6667, 0.348], ["H", 0.3333, 0.0, 0.348], ["H", 0.1667, 0.1667, 0.348], ["H", 0.3333, 0.5, 0.348], ["H", 0.5, 0.8333, 0.348], ["H", 0.5, 0.3333, 0.348], ["H", 0.6667, 0.6667, 0.348], ["H", 0.8333, 0.0, 0.348], ["H", 0.6667, 0.1667, 0.348], ["H", 0.8333, 0.5, 0.348], ["H", 0.0, 0.8333, 0.348], ["H", 0.0, 0.3333, 0.348], ["Si", 0.9996, 0.5017, 0.0003], ["Si", 0.1648, 0.8307, 0.0008], ["Si", 0.9994, 0.0023, 0.9988], ["Si", 0.167, 0.3357, 0.9981], ["Si", 0.3369, 0.67, 0.0003], ["Si", 0.33, 0.1681, 0.0009], ["Si", 0.5001, 0.5018, 0.9996], ["Si", 0.6642, 0.8344, 0.9993], ["Si", 0.4997, 0.0009, 0.0001], ["Si", 0.6632, 0.3334, 0.9989], ["Si", 0.8363, 0.664, 0.002], ["Si", 0.83, 0.1698, 0.9983], ["C", 0.1678, 0.6669, 0.0142], ["C", 0.3318, 0.9992, 0.0133], ["C", 0.1635, 0.1685, 0.0139], ["C", 0.3334, 0.5015, 0.0135], ["C", 0.5012, 0.8358, 0.0142], ["C", 0.4986, 0.3349, 0.014], ["C", 0.6689, 0.6692, 0.013], ["C", 0.8313, 0.0014, 0.0124], ["C", 0.6642, 0.1674, 0.0136], ["C", 0.8322, 0.4972, 0.0146], ["C", 0.0004, 0.835, 0.014], ["C", 0.9995, 0.3344, 0.0127], ["Si", 0.1669, 0.6665, 0.0563], ["Si", 0.3332, 0.9998, 0.056], ["Si", 0.1658, 0.1674, 0.0559], ["Si", 0.3329, 0.4997, 0.0558], ["Si", 0.5006, 0.834, 0.0563], ["Si", 0.4998, 0.3338, 0.0559], ["Si", 0.667, 0.6673, 0.0559], ["Si", 0.8329, 0.0004, 0.0554], ["Si", 0.6663, 0.1668, 0.0558], ["Si", 0.8329, 0.4989, 0.0564], ["Si", 0.0003, 0.8341, 0.0562], ["Si", 0.9999, 0.3333, 0.0554], ["C", 0.1667, 0.5, 0.0699], ["C", 0.3333, 0.8333, 0.0699], ["C", 0.1667, 1.0, 0.0699], ["C", 0.3333, 0.3333, 0.0699], ["C", 0.5, 0.6667, 0.0699], ["C", 0.5, 0.1667, 0.0699], ["C", 0.6667, 0.5, 0.0699], ["C", 0.8333, 0.8333, 0.0699], ["C", 0.6667, 1.0, 0.0699], ["C", 0.8333, 0.3333, 0.0699], ["C", 0.0, 0.6667, 0.0699], ["C", 0.0, 0.1667, 0.0699], ["Si", 0.1667, 0.5, 0.1121], ["Si", 0.3333, 0.8333, 0.1121], ["Si", 0.1667, 1.0, 0.1121], ["Si", 0.3333, 0.3333, 0.1121], ["Si", 0.5, 0.6667, 0.1121], ["Si", 0.5, 0.1667, 0.1121], ["Si", 0.6667, 0.5, 0.1121], ["Si", 0.8333, 0.8333, 0.1121], ["Si", 0.6667, 1.0, 0.1121], ["Si", 0.8333, 0.3333, 0.1121], ["Si", 0.0, 0.6667, 0.1121], ["Si", 0.0, 0.1667, 0.1121], ["C", 0.1667, 0.6667, 0.1261], ["C", 0.3333, 0.0, 0.1261], ["C", 0.1667, 0.1667, 0.1261], ["C", 0.3333, 0.5, 0.1261], ["C", 0.5, 0.8333, 0.1261], ["C", 0.5, 0.3333, 0.1261], ["C", 0.6667, 0.6667, 0.1261], ["C", 0.8333, 0.0, 0.1261], ["C", 0.6667, 0.1667, 0.1261], ["C", 0.8333, 0.5, 0.1261], ["C", 0.0, 0.8333, 0.1261], ["C", 0.0, 0.3333, 0.1261], ["Si", 0.1667, 0.6667, 0.1682], ["Si", 0.3333, 0.0, 0.1682], ["Si", 0.1667, 0.1667, 0.1682], ["Si", 0.3333, 0.5, 0.1682], ["Si", 0.5, 0.8333, 0.1682], ["Si", 0.5, 0.3333, 0.1682], ["Si", 0.6667, 0.6667, 0.1682], ["Si", 0.8333, 0.0, 0.1682], ["Si", 0.6667, 0.1667, 0.1682], ["Si", 0.8333, 0.5, 0.1682], ["Si", 0.0, 0.8333, 0.1682], ["Si", 0.0, 0.3333, 0.1682], ["C", 1.0, 0.5, 0.1821], ["C", 0.1667, 0.8333, 0.1821], ["C", 0.0, 0.0, 0.1821], ["C", 0.1667, 0.3333, 0.1821], ["C", 0.3333, 0.6667, 0.1821], ["C", 0.3333, 0.1667, 0.1821], ["C", 0.5, 0.5, 0.1821], ["C", 0.6667, 0.8333, 0.1821], ["C", 0.5, 1.0, 0.1821], ["C", 0.6667, 0.3333, 0.1821], ["C", 0.8333, 0.6667, 0.1821], ["C", 0.8333, 0.1667, 0.1821], ["Si", 1.0, 0.5, 0.2242], ["Si", 0.1667, 0.8333, 0.2242], ["Si", 0.0, 0.0, 0.2242], ["Si", 0.1667, 0.3333, 0.2242], ["Si", 0.3333, 0.6667, 0.2242], ["Si", 0.3333, 0.1667, 0.2242], ["Si", 0.5, 0.5, 0.2242], ["Si", 0.6667, 0.8333, 0.2242], ["Si", 0.5, 1.0, 0.2242], ["Si", 0.6667, 0.3333, 0.2242], ["Si", 0.8333, 0.6667, 0.2242], ["Si", 0.8333, 0.1667, 0.2242], ["C", 0.1667, 0.6667, 0.2383], ["C", 0.3333, 0.0, 0.2383], ["C", 0.1667, 0.1667, 0.2383], ["C", 0.3333, 0.5, 0.2383], ["C", 0.5, 0.8333, 0.2383], ["C", 0.5, 0.3333, 0.2383], ["C", 0.6667, 0.6667, 0.2383], ["C", 0.8333, 0.0, 0.2383], ["C", 0.6667, 0.1667, 0.2383], ["C", 0.8333, 0.5, 0.2383], ["C", 0.0, 0.8333, 0.2383], ["C", 0.0, 0.3333, 0.2383], ["H", 0.1667, 0.6667, 0.2621], ["H", 0.3333, 0.0, 0.2621], ["H", 0.1667, 0.1667, 0.2621], ["H", 0.3333, 0.5, 0.2621], ["H", 0.5, 0.8333, 0.2621], ["H", 0.5, 0.3333, 0.2621], ["H", 0.6667, 0.6667, 0.2621], ["H", 0.8333, 0.0, 0.2621], ["H", 0.6667, 0.1667, 0.2621], ["H", 0.8333, 0.5, 0.2621], ["H", 0.0, 0.8333, 0.2621], ["H", 0.0, 0.3333, 0.2621], ["O", 0.8679, 0.3583, 0.8232], ["O", 0.8546, 0.1892, 0.6472], ["Y", 0.4848, 0.6972, 0.8027], ["Y", 0.685, 0.1519, 0.6777], ["O", 0.3201, 0.4926, 0.7836], ["Y", 0.2889, 0.7487, 0.8671], ["O", 0.1726, 0.3456, 0.9615], ["Y", 0.2666, 0.9241, 0.8097], ["O", 0.1111, 0.265, 0.8213], ["O", 0.7155, 0.0144, 0.8189], ["O", 0.3147, 0.2824, 0.7041], ["Y", 0.8232, 0.5437, 0.7344], ["O", 0.6435, 0.1644, 0.7661], ["O", 0.9943, 0.5366, 0.646], ["O", 0.7065, 0.7578, 0.8898], ["O", 0.796, 0.8171, 0.8304], ["O", 0.6705, 0.8351, 0.6452], ["O", 0.2476, 0.5518, 0.7081], ["O", 0.7028, 0.0205, 0.7146], ["Y", 0.9269, 0.0367, 0.8123], ["O", 0.8393, 0.7439, 0.7559], ["O", 0.6659, 0.2411, 0.874], ["O", 0.4522, 0.9691, 0.8436], ["O", 0.592, 0.4696, 0.9072], ["O", 0.8224, 0.1735, 0.9622], ["Y", 0.1208, 0.1581, 0.6765], ["O", 0.3784, 0.7725, 0.9116], ["Y", 0.7265, 0.831, 0.7317], ["Y", 0.0923, 0.4641, 0.8075], ["Y", 0.6986, 0.6657, 0.9329], ["O", 0.992, 0.9735, 0.6465], ["O", 0.3187, 0.1634, 0.9652], ["O", 0.5197, 0.5195, 0.6479], ["Y", 0.9323, 0.1167, 0.928], ["O", 0.0091, 0.5223, 0.9634], ["O", 0.927, 0.0505, 0.869], ["O", 0.6542, 0.9891, 0.9152], ["Y", 0.4604, 0.2126, 0.7531], ["Y", 0.8661, 0.2116, 0.7434], ["O", 0.9606, 0.7916, 0.9189], ["O", 0.5456, 0.7944, 0.7584], ["O", 0.1566, 0.3448, 0.648], ["Y", 0.3423, 0.3246, 0.8088], ["O", 0.059, 0.917, 0.8016], ["Y", 0.6538, 0.1734, 0.8178], ["Ge", 0.0009, 0.671, 0.9419], ["O", 0.0537, 0.6138, 0.9094], ["O", 0.9866, 0.318, 0.9044], ["Y", 0.2378, 0.3749, 0.7393], ["Y", 0.6749, 0.9231, 0.8657], ["Y", 0.5268, 0.5483, 0.8679], ["Y", 0.383, 0.3385, 0.9302], ["Y", 0.3199, 0.9902, 0.679], ["O", 0.5421, 0.6955, 0.6938], ["Y", 0.5078, 0.9585, 0.7416], ["Y", 0.5172, 0.357, 0.6849], ["Y", 0.1862, 0.9992, 0.9317], ["O", 0.176, 0.8415, 0.6448], ["Y", 0.1363, 0.2882, 0.8716], ["O", 0.3214, 0.4698, 0.9008], ["Y", 0.4165, 0.1375, 0.867], ["O", 0.0007, 0.003, 0.9625], ["O", 0.1116, 0.9554, 0.7016], ["O", 0.9102, 0.0352, 0.7601], ["O", 0.9664, 0.5972, 0.7738], ["O", 0.8029, 0.6643, 0.6426], ["O", 0.4971, 0.0062, 0.6475], ["O", 0.8472, 0.6501, 0.9651], ["O", 0.0625, 0.4157, 0.7574], ["O", 0.8242, 0.3407, 0.7077], ["O", 0.2631, 0.7146, 0.8008], ["Ge", 0.507, 0.8534, 0.9404], ["O", 0.415, 0.1334, 0.9141], ["O", 0.2512, 0.1992, 0.7644], ["O", 0.4982, 0.145, 0.7065], ["O", 0.5653, 0.5359, 0.8161], ["O", 0.6454, 0.8246, 0.9612], ["O", 0.3681, 0.8331, 0.7027], ["O", 0.8897, 0.6258, 0.8504], ["O", 0.6575, 0.3307, 0.9631], ["O", 0.1334, 0.5165, 0.8561], ["O", 0.7683, 0.6884, 0.6958], ["Y", 0.032, 0.4295, 0.6828], ["O", 0.1526, 0.1592, 0.9107], ["Y", 0.9, 0.4404, 0.8701], ["Y", 0.0778, 0.9653, 0.7532], ["O", 0.4999, 0.9928, 0.9624], ["O", 0.6561, 0.3259, 0.6489], ["O", 0.289, 0.9352, 0.7577], ["O", 0.0351, 0.2465, 0.7088], ["Y", 0.1647, 0.6624, 0.7493], ["Ge", 0.3791, 0.691, 0.6858], ["Ge", 0.6635, 0.6883, 0.6643], ["O", 0.1951, 0.9174, 0.8637], ["O", 0.508, 0.512, 0.9634], ["O", 0.03, 0.6363, 0.7089], ["O", 0.1522, 0.8173, 0.9633], ["O", 0.3523, 0.6876, 0.9638], ["Y", 0.9872, 0.7514, 0.6734], ["O", 0.4363, 0.1725, 0.8067], ["Y", 0.9461, 0.8356, 0.8699], ["O", 0.5881, 0.4203, 0.733], ["Y", 0.8255, 0.6601, 0.8062], ["Y", 0.6392, 0.1924, 0.9268], ["Y", 0.1836, 0.5172, 0.9295], ["O", 0.3564, 0.3066, 0.8573], ["O", 0.3307, 0.1716, 0.6489], ["O", 0.3294, 0.6677, 0.6483], ["O", 0.4713, 0.7146, 0.8515]]}, "structure_after_r2scan": {"lattice_angstrom": [[9.228, 5.328, 0.0], [-9.228, 5.328, 0.0], [0.0, 0.0, 44.919]], "sites_fractional": [["Si", 0.9987, 0.507, 0.6104], ["Si", 0.1691, 0.834, 0.6085], ["Si", 0.997, 0.9932, 0.6108], ["Si", 0.1644, 0.3358, 0.6117], ["Si", 0.3336, 0.667, 0.611], ["Si", 0.3325, 0.1671, 0.6117], ["Si", 0.5018, 0.5012, 0.6099], ["Si", 0.6682, 0.8364, 0.6087], ["Si", 0.5004, 0.001, 0.6107], ["Si", 0.6658, 0.3309, 0.6123], ["Si", 0.8278, 0.6646, 0.6066], ["Si", 0.84, 0.1726, 0.6109], ["C", 0.1693, 0.6677, 0.5959], ["C", 0.335, 0.0032, 0.5963], ["C", 0.1649, 0.1665, 0.5979], ["C", 0.3341, 0.5004, 0.5975], ["C", 0.4992, 0.8338, 0.5968], ["C", 0.4998, 0.3333, 0.5975], ["C", 0.6632, 0.6678, 0.5946], ["C", 0.8352, 0.0025, 0.5965], ["C", 0.6686, 0.1671, 0.5971], ["C", 0.8292, 0.4977, 0.5959], ["C", 0.9995, 0.8304, 0.5952], ["C", 0.002, 0.3396, 0.5965], ["Si", 0.1673, 0.6664, 0.554], ["Si", 0.3339, 0.001, 0.5542], ["Si", 0.1662, 0.1666, 0.5549], ["Si", 0.3332, 0.4999, 0.5546], ["Si", 0.4995, 0.8333, 0.5543], ["Si", 0.4999, 0.333, 0.5547], ["Si", 0.6654, 0.6665, 0.5532], ["Si", 0.8339, 0.0009, 0.5543], ["Si", 0.6671, 0.1669, 0.5547], ["Si", 0.8322, 0.4985, 0.554], ["Si", 0.0002, 0.833, 0.5536], ["Si", 0.0004, 0.3345, 0.5545], ["C", 0.1667, 0.5, 0.5401], ["C", 0.3333, 0.8333, 0.5401], ["C", 0.1667, 1.0, 0.5401], ["C", 0.3333, 0.3333, 0.5401], ["C", 0.5, 0.6667, 0.5401], ["C", 0.5, 0.1667, 0.5401], ["C", 0.6667, 0.5, 0.5401], ["C", 0.8333, 0.8333, 0.5401], ["C", 0.6667, 1.0, 0.5401], ["C", 0.8333, 0.3333, 0.5401], ["C", 0.0, 0.6667, 0.5401], ["C", 0.0, 0.1667, 0.5401], ["Si", 0.1667, 0.5, 0.498], ["Si", 0.3333, 0.8333, 0.498], ["Si", 0.1667, 1.0, 0.498], ["Si", 0.3333, 0.3333, 0.498], ["Si", 0.5, 0.6667, 0.498], ["Si", 0.5, 0.1667, 0.498], ["Si", 0.6667, 0.5, 0.498], ["Si", 0.8333, 0.8333, 0.498], ["Si", 0.6667, 1.0, 0.498], ["Si", 0.8333, 0.3333, 0.498], ["Si", 0.0, 0.6667, 0.498], ["Si", 0.0, 0.1667, 0.498], ["C", 0.1667, 0.6667, 0.4839], ["C", 0.3333, 0.0, 0.4839], ["C", 0.1667, 0.1667, 0.4839], ["C", 0.3333, 0.5, 0.4839], ["C", 0.5, 0.8333, 0.4839], ["C", 0.5, 0.3333, 0.4839], ["C", 0.6667, 0.6667, 0.4839], ["C", 0.8333, 0.0, 0.4839], ["C", 0.6667, 0.1667, 0.4839], ["C", 0.8333, 0.5, 0.4839], ["C", 0.0, 0.8333, 0.4839], ["C", 0.0, 0.3333, 0.4839], ["Si", 0.1667, 0.6667, 0.4419], ["Si", 0.3333, 0.0, 0.4419], ["Si", 0.1667, 0.1667, 0.4419], ["Si", 0.3333, 0.5, 0.4419], ["Si", 0.5, 0.8333, 0.4419], ["Si", 0.5, 0.3333, 0.4419], ["Si", 0.6667, 0.6667, 0.4419], ["Si", 0.8333, 0.0, 0.4419], ["Si", 0.6667, 0.1667, 0.4419], ["Si", 0.8333, 0.5, 0.4419], ["Si", 0.0, 0.8333, 0.4419], ["Si", 0.0, 0.3333, 0.4419], ["C", 1.0, 0.5, 0.428], ["C", 0.1667, 0.8333, 0.428], ["C", 0.0, 0.0, 0.428], ["C", 0.1667, 0.3333, 0.428], ["C", 0.3333, 0.6667, 0.428], ["C", 0.3333, 0.1667, 0.428], ["C", 0.5, 0.5, 0.428], ["C", 0.6667, 0.8333, 0.428], ["C", 0.5, 1.0, 0.428], ["C", 0.6667, 0.3333, 0.428], ["C", 0.8333, 0.6667, 0.428], ["C", 0.8333, 0.1667, 0.428], ["Si", 1.0, 0.5, 0.3859], ["Si", 0.1667, 0.8333, 0.3859], ["Si", 0.0, 0.0, 0.3859], ["Si", 0.1667, 0.3333, 0.3859], ["Si", 0.3333, 0.6667, 0.3859], ["Si", 0.3333, 0.1667, 0.3859], ["Si", 0.5, 0.5, 0.3859], ["Si", 0.6667, 0.8333, 0.3859], ["Si", 0.5, 1.0, 0.3859], ["Si", 0.6667, 0.3333, 0.3859], ["Si", 0.8333, 0.6667, 0.3859], ["Si", 0.8333, 0.1667, 0.3859], ["C", 0.1667, 0.6667, 0.3718], ["C", 0.3333, 0.0, 0.3718], ["C", 0.1667, 0.1667, 0.3718], ["C", 0.3333, 0.5, 0.3718], ["C", 0.5, 0.8333, 0.3718], ["C", 0.5, 0.3333, 0.3718], ["C", 0.6667, 0.6667, 0.3718], ["C", 0.8333, 0.0, 0.3718], ["C", 0.6667, 0.1667, 0.3718], ["C", 0.8333, 0.5, 0.3718], ["C", 0.0, 0.8333, 0.3718], ["C", 0.0, 0.3333, 0.3718], ["H", 0.1667, 0.6667, 0.348], ["H", 0.3333, 0.0, 0.348], ["H", 0.1667, 0.1667, 0.348], ["H", 0.3333, 0.5, 0.348], ["H", 0.5, 0.8333, 0.348], ["H", 0.5, 0.3333, 0.348], ["H", 0.6667, 0.6667, 0.348], ["H", 0.8333, 0.0, 0.348], ["H", 0.6667, 0.1667, 0.348], ["H", 0.8333, 0.5, 0.348], ["H", 0.0, 0.8333, 0.348], ["H", 0.0, 0.3333, 0.348], ["Si", 0.0002, 0.4996, 0.0005], ["Si", 0.1652, 0.8286, 0.001], ["Si", 0.9998, 0.9996, 0.999], ["Si", 0.1667, 0.3331, 0.9983], ["Si", 0.3368, 0.6679, 0.0003], ["Si", 0.3305, 0.1662, 0.0009], ["Si", 0.5003, 0.4993, 0.9994], ["Si", 0.6646, 0.8319, 0.9994], ["Si", 0.4999, 0.9983, 0.0], ["Si", 0.6635, 0.3307, 0.9988], ["Si", 0.8368, 0.6618, 0.0019], ["Si", 0.8304, 0.1673, 0.9984], ["C", 0.1682, 0.6651, 0.0143], ["C", 0.3325, 0.9975, 0.0133], ["C", 0.1641, 0.1664, 0.014], ["C", 0.3336, 0.4996, 0.0134], ["C", 0.5013, 0.8337, 0.0142], ["C", 0.499, 0.3329, 0.0139], ["C", 0.6693, 0.6669, 0.0129], ["C", 0.8318, 0.9992, 0.0125], ["C", 0.6645, 0.1651, 0.0135], ["C", 0.8323, 0.4952, 0.0146], ["C", 0.0006, 0.8328, 0.014], ["C", 0.9995, 0.3323, 0.0128], ["Si", 0.167, 0.6661, 0.0562], ["Si", 0.3332, 0.9994, 0.0559], ["Si", 0.1658, 0.167, 0.0558], ["Si", 0.3329, 0.4992, 0.0556], ["Si", 0.5006, 0.8337, 0.0561], ["Si", 0.4998, 0.3334, 0.0558], ["Si", 0.6672, 0.6669, 0.0558], ["Si", 0.8329, 0.9999, 0.0553], ["Si", 0.6663, 0.1664, 0.0556], ["Si", 0.8328, 0.4983, 0.0562], ["Si", 0.0003, 0.8336, 0.0561], ["Si", 0.9998, 0.3329, 0.0554], ["C", 0.1667, 0.5, 0.0699], ["C", 0.3333, 0.8333, 0.0699], ["C", 0.1667, 1.0, 0.0699], ["C", 0.3333, 0.3333, 0.0699], ["C", 0.5, 0.6667, 0.0699], ["C", 0.5, 0.1667, 0.0699], ["C", 0.6667, 0.5, 0.0699], ["C", 0.8333, 0.8333, 0.0699], ["C", 0.6667, 1.0, 0.0699], ["C", 0.8333, 0.3333, 0.0699], ["C", 0.0, 0.6667, 0.0699], ["C", 0.0, 0.1667, 0.0699], ["Si", 0.1667, 0.5, 0.1121], ["Si", 0.3333, 0.8333, 0.1121], ["Si", 0.1667, 1.0, 0.1121], ["Si", 0.3333, 0.3333, 0.1121], ["Si", 0.5, 0.6667, 0.1121], ["Si", 0.5, 0.1667, 0.1121], ["Si", 0.6667, 0.5, 0.1121], ["Si", 0.8333, 0.8333, 0.1121], ["Si", 0.6667, 1.0, 0.1121], ["Si", 0.8333, 0.3333, 0.1121], ["Si", 0.0, 0.6667, 0.1121], ["Si", 0.0, 0.1667, 0.1121], ["C", 0.1667, 0.6667, 0.1261], ["C", 0.3333, 0.0, 0.1261], ["C", 0.1667, 0.1667, 0.1261], ["C", 0.3333, 0.5, 0.1261], ["C", 0.5, 0.8333, 0.1261], ["C", 0.5, 0.3333, 0.1261], ["C", 0.6667, 0.6667, 0.1261], ["C", 0.8333, 0.0, 0.1261], ["C", 0.6667, 0.1667, 0.1261], ["C", 0.8333, 0.5, 0.1261], ["C", 0.0, 0.8333, 0.1261], ["C", 0.0, 0.3333, 0.1261], ["Si", 0.1667, 0.6667, 0.1682], ["Si", 0.3333, 0.0, 0.1682], ["Si", 0.1667, 0.1667, 0.1682], ["Si", 0.3333, 0.5, 0.1682], ["Si", 0.5, 0.8333, 0.1682], ["Si", 0.5, 0.3333, 0.1682], ["Si", 0.6667, 0.6667, 0.1682], ["Si", 0.8333, 0.0, 0.1682], ["Si", 0.6667, 0.1667, 0.1682], ["Si", 0.8333, 0.5, 0.1682], ["Si", 0.0, 0.8333, 0.1682], ["Si", 0.0, 0.3333, 0.1682], ["C", 1.0, 0.5, 0.1821], ["C", 0.1667, 0.8333, 0.1821], ["C", 0.0, 0.0, 0.1821], ["C", 0.1667, 0.3333, 0.1821], ["C", 0.3333, 0.6667, 0.1821], ["C", 0.3333, 0.1667, 0.1821], ["C", 0.5, 0.5, 0.1821], ["C", 0.6667, 0.8333, 0.1821], ["C", 0.5, 1.0, 0.1821], ["C", 0.6667, 0.3333, 0.1821], ["C", 0.8333, 0.6667, 0.1821], ["C", 0.8333, 0.1667, 0.1821], ["Si", 1.0, 0.5, 0.2242], ["Si", 0.1667, 0.8333, 0.2242], ["Si", 0.0, 0.0, 0.2242], ["Si", 0.1667, 0.3333, 0.2242], ["Si", 0.3333, 0.6667, 0.2242], ["Si", 0.3333, 0.1667, 0.2242], ["Si", 0.5, 0.5, 0.2242], ["Si", 0.6667, 0.8333, 0.2242], ["Si", 0.5, 1.0, 0.2242], ["Si", 0.6667, 0.3333, 0.2242], ["Si", 0.8333, 0.6667, 0.2242], ["Si", 0.8333, 0.1667, 0.2242], ["C", 0.1667, 0.6667, 0.2383], ["C", 0.3333, 0.0, 0.2383], ["C", 0.1667, 0.1667, 0.2383], ["C", 0.3333, 0.5, 0.2383], ["C", 0.5, 0.8333, 0.2383], ["C", 0.5, 0.3333, 0.2383], ["C", 0.6667, 0.6667, 0.2383], ["C", 0.8333, 0.0, 0.2383], ["C", 0.6667, 0.1667, 0.2383], ["C", 0.8333, 0.5, 0.2383], ["C", 0.0, 0.8333, 0.2383], ["C", 0.0, 0.3333, 0.2383], ["H", 0.1667, 0.6667, 0.2621], ["H", 0.3333, 0.0, 0.2621], ["H", 0.1667, 0.1667, 0.2621], ["H", 0.3333, 0.5, 0.2621], ["H", 0.5, 0.8333, 0.2621], ["H", 0.5, 0.3333, 0.2621], ["H", 0.6667, 0.6667, 0.2621], ["H", 0.8333, 0.0, 0.2621], ["H", 0.6667, 0.1667, 0.2621], ["H", 0.8333, 0.5, 0.2621], ["H", 0.0, 0.8333, 0.2621], ["H", 0.0, 0.3333, 0.2621], ["O", 0.872, 0.3439, 0.8237], ["O", 0.857, 0.1877, 0.6472], ["Y", 0.4894, 0.6872, 0.8024], ["Y", 0.6856, 0.1411, 0.6773], ["O", 0.3239, 0.483, 0.7834], ["Y", 0.295, 0.7391, 0.8661], ["O", 0.1698, 0.3398, 0.9616], ["Y", 0.2689, 0.9144, 0.8098], ["O", 0.1178, 0.2578, 0.8213], ["O", 0.7178, 0.0028, 0.8181], ["O", 0.3196, 0.274, 0.7045], ["Y", 0.8275, 0.5327, 0.7348], ["O", 0.645, 0.1546, 0.7659], ["O", 0.9953, 0.531, 0.6462], ["O", 0.7117, 0.7523, 0.8898], ["O", 0.799, 0.8087, 0.8307], ["O", 0.6697, 0.8296, 0.6457], ["O", 0.2465, 0.5403, 0.7077], ["O", 0.7051, 0.0101, 0.7145], ["Y", 0.9315, 0.0293, 0.8126], ["O", 0.8423, 0.7332, 0.7559], ["O", 0.6691, 0.234, 0.8746], ["O", 0.461, 0.9618, 0.8439], ["O", 0.5995, 0.4649, 0.9074], ["O", 0.8227, 0.1688, 0.9622], ["Y", 0.1264, 0.1515, 0.6761], ["O", 0.3803, 0.7657, 0.9112], ["Y", 0.728, 0.8201, 0.7318], ["Y", 0.0962, 0.4546, 0.8076], ["Y", 0.7009, 0.6621, 0.9332], ["O", 0.9922, 0.97, 0.6466], ["O", 0.3204, 0.1609, 0.9651], ["O", 0.521, 0.5136, 0.6479], ["Y", 0.9347, 0.1125, 0.9288], ["O", 0.0109, 0.519, 0.9636], ["O", 0.9327, 0.043, 0.8678], ["O", 0.6549, 0.9817, 0.9152], ["Y", 0.461, 0.2025, 0.7523], ["Y", 0.8689, 0.2004, 0.7429], ["O", 0.9663, 0.7885, 0.9189], ["O", 0.5455, 0.7845, 0.7581], ["O", 0.1586, 0.339, 0.6481], ["Y", 0.347, 0.3156, 0.8088], ["O", 0.0598, 0.9052, 0.8015], ["Y", 0.6563, 0.1619, 0.8174], ["Ge", 0.0033, 0.6663, 0.9421], ["O", 0.0534, 0.6049, 0.9099], ["O", 0.9898, 0.3111, 0.9043], ["Y", 0.238, 0.3634, 0.7393], ["Y", 0.6793, 0.9156, 0.8655], ["Y", 0.5354, 0.541, 0.8677], ["Y", 0.3892, 0.3335, 0.9299], ["Y", 0.3219, 0.9821, 0.6784], ["O", 0.5402, 0.6847, 0.6938], ["Y", 0.5107, 0.95, 0.7411], ["Y", 0.5211, 0.3506, 0.6844], ["Y", 0.1884, 0.9954, 0.9324], ["O", 0.1749, 0.8364, 0.6448], ["Y", 0.1407, 0.2816, 0.8717], ["O", 0.3267, 0.4641, 0.9008], ["Y", 0.4206, 0.1281, 0.8669], ["O", 0.0011, 0.9981, 0.9627], ["O", 0.1148, 0.9473, 0.7016], ["O", 0.9115, 0.0231, 0.7601], ["O", 0.9722, 0.5884, 0.7741], ["O", 0.8045, 0.6616, 0.6429], ["O", 0.4979, 0.0006, 0.6473], ["O", 0.8498, 0.6484, 0.9651], ["O", 0.0639, 0.4042, 0.7577], ["O", 0.8265, 0.3294, 0.7076], ["O", 0.268, 0.7053, 0.802], ["Ge", 0.507, 0.8476, 0.9405], ["O", 0.4162, 0.1271, 0.914], ["O", 0.2528, 0.1882, 0.7644], ["O", 0.5004, 0.1349, 0.7063], ["O", 0.5697, 0.5266, 0.8159], ["O", 0.646, 0.8206, 0.9614], ["O", 0.3679, 0.8228, 0.7026], ["O", 0.8908, 0.6159, 0.8505], ["O", 0.6576, 0.3262, 0.9629], ["O", 0.1367, 0.5065, 0.8562], ["O", 0.768, 0.6808, 0.6958], ["Y", 0.0316, 0.4167, 0.6816], ["O", 0.1539, 0.1534, 0.9109], ["Y", 0.9027, 0.431, 0.87], ["Y", 0.0788, 0.9533, 0.7529], ["O", 0.5002, 0.9881, 0.9624], ["O", 0.6573, 0.3192, 0.6489], ["O", 0.2906, 0.9225, 0.7578], ["O", 0.0378, 0.2357, 0.7087], ["Y", 0.1691, 0.6527, 0.749], ["Ge", 0.3775, 0.6803, 0.6855], ["Ge", 0.6641, 0.6824, 0.6643], ["O", 0.1996, 0.9066, 0.862], ["O", 0.5086, 0.5078, 0.9632], ["O", 0.0314, 0.6284, 0.7095], ["O", 0.1539, 0.8136, 0.9635], ["O", 0.3524, 0.684, 0.9637], ["Y", 0.9881, 0.7425, 0.6736], ["O", 0.4383, 0.1617, 0.8068], ["Y", 0.9502, 0.8273, 0.8698], ["O", 0.5927, 0.41, 0.7327], ["Y", 0.8317, 0.6552, 0.806], ["Y", 0.6414, 0.1865, 0.9271], ["Y", 0.1862, 0.5109, 0.9294], ["O", 0.362, 0.2992, 0.8574], ["O", 0.3329, 0.1666, 0.649], ["O", 0.3283, 0.6616, 0.6482], ["O", 0.4774, 0.7053, 0.8512]]}, "definitions": "The barrier for holes is the channel's valence edge less the insulator's, and that for electrons is the insulator's conduction edge less the channel's. By our own rule, the glass's valence edge passes over one filled level for every 20 anions, which in oxides usually puts it 0.2 to 0.7 eV under the highest, and with nitrogen can put it further. Its conduction edge passes over up to as many empty levels that are spread over fewer than ten atoms.", "run_times": ["r²SCAN and HSE06 on the channel's crystal (8 atoms): 8 s on 16 vCPUs (Intel Xeon).", "melt, quench and vibrations of the glass with PET-MAD, 6 runs (102 atoms): 1,871 to 2,414 s each on 4 vCPUs (AMD EPYC).", "r²SCAN relaxation of the glass in the DFT code, 6 runs (102 atoms): 98 to 624 s each on 16 vCPUs (AMD EPYC, Intel Xeon).", "levels of the glass in the DFT code, once with HSE06 and twice with dielectric-dependent PBE0, 6 runs (102 atoms): 243 to 531 s each on 16 vCPUs (AMD EPYC, Intel Xeon).", "melt and quench of the insulator on the channel with PET-MAD, 10 runs (277 atoms): 1,085 to 1,620 s each on 16 vCPUs (AMD EPYC, Intel Xeon).", "r²SCAN relaxation of the stack in the DFT code, 10 runs (373 atoms): 204 to 684 s each on 16 vCPUs (AMD EPYC, Intel Xeon)."]}